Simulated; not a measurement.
{"formula": "Bi2Te3", "space_group": "R-3m", "property": "a dopant's or impurity's charge states, levels and formation energy", "of": {"defect": "Re on Bi's site"}, "series": ["Guests on Bi's site in Bi2Te3 (R-3m)", "Re on Bi's site in different crystals"], "results": {"r²SCAN+rVV10": {"method": {"name": "r²SCAN+rVV10 supercell at one k-point, searched from several starting structures in PBEsol, corrected for its size, and set against HSE06's band edges, with the energies of the states that are stable or nearly so from a larger supercell of 95 atoms at four k-points", "program": "VASP 6.6.1 for the supercells and the alignment of the band edges, and our DFT code for the host's permittivities, gap in HSE06 and competing phases, with our own scripts for the search, the relaxations and the size correction", "known_error": "As it's run here, against 33 measured levels of 4d and 5d metals on a site (21 in Si or Ge), this method was 0.18 eV off on average, or 14% of the gap (35% at worst), and mostly too high, where guessing mid-gap is 26% off. Any that it didn't find in the gap (5) count as at its edge. That passed our mark. For impurities of all sorts it missed our pass mark in Ge, since it lacked over a fifth of the levels and it often mistook the change from one guest to another: 29 levels were 24% of the gap off on average, and mostly too high. The tests of the method as it's run here weren't blind: the calculation, and our rules for which values count, were refined after results on those cases had been seen, though nothing was fitted to them. Formation energies were checked only for 8 interstitial 3d metals in Si, and were 0.43 eV (16%) from measured ones on average, and mostly too low.", "formation_energies": "They are VASP's, all raised by 0.01 eV, which is our DFT code's difference from it on single points at a charge of +1, each with its own elements. That is because VASP's PAW files here are lighter."}, "values": {"host_band_gap_in_HSE06_eV": 0.84, "stable_charges": [1, 0], "transition_levels": [{"charges": "+1/0", "above_valence_band_eV": 0.71, "below_conduction_band_eV": 0.14}], "formation_energy_with_fermi_level_at_valence_band_top_eV": {"+3": 2.13, "+2": 1.81, "+1": 1.52, "0": 2.22, "-1": 3.13, "-2": 4.17}, "formation_energy_with_fermi_level_in_mid_gap_eV": 1.94, "growth_for_these_energies": {"favours_the_defect": "most", "chemical_potentials_from_elements_at_0_K_eV": {"Re": 0.0, "Bi": -0.3}, "in_equilibrium_with": ["elemental Re", "solid Re₂Te₅"]}, "unpaired_electrons": {"+1": 3, "0": 2}}, "bader_charges": {"method": "Bader's partition of r²SCAN+rVV10's density in our DFT code, on VASP's structures and spins, in units of e. They are usually much smaller than formal charges.", "by_the_cell's_charge": {"+1": {"guest": 0.6, "atom_that_it_replaces": 0.75, "nearest_neighbours": [{"element": "Te", "count": 6, "mean_charge": -0.46, "in_the_perfect_crystal": -0.54}]}, "0": {"guest": 0.48, "atom_that_it_replaces": 0.75, "nearest_neighbours": [{"element": "Te", "count": 6, "mean_charge": -0.47, "in_the_perfect_crystal": -0.54}]}}}, "second_code": {"method": "Our DFT code repeated the stable states in r²SCAN+rVV10 as single points on VASP's structures and spins, with its own PAW files and its own energies of the elements. It then searched each for a lower electronic state, with the spin free and the atoms held. The structures, the band edges, any change in a larger supercell and any hydrogen-like estimate are taken from the first calculation, so those aren't checked.", "levels_above_valence_band": {"(+1/0)": {"VASP_eV": 0.71, "dft_eV": 0.72, "difference_as_percent_of_the_gap": 1.5}}, "formation_energy_from_the_elements_in_mid_gap": {"VASP_eV": 2.23, "dft_eV": 2.24, "difference_as_percent": 0.4}, "search_by_charge": {"+1": "It found no state more than 0.05 eV lower.", "0": "It found no state more than 0.05 eV lower."}}}, "HSE06": {"method": {"name": "HSE06 supercell at one k-point, with the atoms relaxed from where r²SCAN+rVV10 left them after a search in PBEsol, and corrected for its size, with r²SCAN+rVV10's changes of energy in a larger supercell of 95 atoms at four k-points", "program": "Our DFT code, after the semilocal runs in VASP 6.6.1, with our own scripts for the search, the relaxations and the size correction", "known_error": "As it's run here, against 33 measured levels of 4d and 5d metals on a site (21 in Si or Ge), this method was 0.12 eV off on average, or 10% of the gap (32% at worst), and mostly too high, where guessing mid-gap is 26% off. Any that it didn't find in the gap (6) count as at its edge. That passed our mark. For impurities of all sorts it missed our pass mark in Ge, since it lacked over a fifth of the levels and it often mistook the change from one guest to another: 30 levels were 24% of the gap off on average, and mostly too high. The tests of the method as it's run here weren't blind: the calculation, and our rules for which values count, were refined after results on those cases had been seen, though nothing was fitted to them."}, "values": {"host_band_gap_eV": 0.86, "stable_charges": [1, 0], "transition_levels": [{"charges": "+1/0", "above_valence_band_eV": 0.69, "below_conduction_band_eV": 0.17}], "capture_of_a_carrier": {"check_of_the_relaxation_energy": {"method": "r²SCAN+rVV10 in VASP, on its own structures, corrected for each cell's size", "in_the_first_supercell_at_one_k_point_eV": 0.07, "in_95_atoms_with_four_k_points_eV": 0.07}, "charge_before": 0, "captures": "hole", "zero_phonon_line_eV": 0.69, "relaxation_energy_eV": 0.08, "mean_phonon_energy_meV": null, "huang_rhys_factor": null, "classical_barrier_to_nonradiative_capture_eV": null, "emission_peak_if_radiative_eV": 0.61, "emission_width_at_300_K_eV": 0.15}}}, "DD-RSH-CAM": {"method": {"name": "DD-RSH-CAM supercell at one k-point, with the atoms relaxed from where r²SCAN+rVV10 left them after a search in PBEsol, and corrected for its size, with r²SCAN+rVV10's changes of energy in a larger supercell of 95 atoms at four k-points", "program": "Our DFT code, after the semilocal runs in VASP 6.6.1, with our own scripts for the search, the relaxations and the size correction", "known_error": "As it's run here, against 31 measured levels of 4d and 5d metals on a site (21 in Si or Ge), this method was 0.17 eV off on average, or 13% of the gap (32% at worst), and mostly too high, where guessing mid-gap is 25% off. Any that it didn't find in the gap (6) count as at its edge. That passed our mark. It gave no value for 2 more. For impurities of all sorts it missed our pass mark in Ge, since it lacked over a fifth of the levels and it often mistook the change from one guest to another: 30 levels were 23% of the gap off on average, and mostly too high. The tests of the method as it's run here weren't blind: the calculation, and our rules for which values count, were refined after results on those cases had been seen, though nothing was fitted to them."}, "values": {"host_band_gap_eV": 0.7, "stable_charges": [1, 0], "transition_levels": [{"charges": "+1/0", "above_valence_band_eV": 0.61, "below_conduction_band_eV": 0.09}]}}}, "agreement": "The functionals r²SCAN+rVV10, HSE06 and DD-RSH-CAM agree that this defect can turn positive (a donor level), and that it is stable at a charge of +1 and 0. A level counts here however deep it is, and needn't dope the crystal. The one level that can be compared is (+1/0): r²SCAN+rVV10, HSE06 and DD-RSH-CAM put it 85%, 80% and 87% of the way up their gaps, and differ by 7% of the gap. These results aren't independent: the hybrids start from r²SCAN+rVV10's structures and spins, or from each other's, and try no other charge, and r²SCAN+rVV10 takes HSE06's band edges.", "formation_energy_from_the_elements_in_mid_gap": {"about": "The guest comes from its element at 0 K, and any atom that it replaces returns to its own, so no compound limits their chemical potentials. The Fermi level is in the middle of HSE06's gap, and each method has its own lowest charge there. The elements have r²SCAN's structures and magnetic orders in each method, but for weak moments and moves worth under 0.05 eV, and any change that r²SCAN found in a larger supercell is added in each. Unless it's noted otherwise, the r²SCAN and rev-vdW-DF2 values are VASP's, shifted by our DFT code's difference from it on single points in r²SCAN. The HSE06 value comes from the same code and supercells as its levels, with no dispersion forces. The rev-vdW-DF2 value comes from single points in VASP on r²SCAN's structures and spins, at each charge within 0.5 eV of the lowest in r²SCAN. HSE06's and rev-vdW-DF2's formation energies haven't been checked against measurements. HSE06's value rests on elemental Re, and a hybrid is poorly suited to a metal with partly filled d bands.", "r²SCAN+rVV10": {"program": "VASP, shifted towards our DFT code", "charge": 1, "energy_eV": 2.24}, "HSE06": {"program": "our DFT code", "charge": 1, "energy_eV": 1.84, "by_charge_with_fermi_level_at_valence_band_top_eV": {"+1": 1.41, "0": 2.1}}, "rev-vdW-DF2": {"program": "VASP, shifted towards our DFT code", "charge": 1, "energy_eV": 2.62}, "agreement": {"on_the_sign": "they agree", "spread_eV": 0.78, "spread_as_percent_of_the_mean_size": 35}}, "explaining_quantities": {"about": "These are for the first supercell, and the charges that came out stable, except those whose energy is only an estimate. Each functional relaxes from the last one's structure, and stops once it's predicted to gain under 8 meV more (16 in r²SCAN, after its first step), so distances may be a few hundredths of an Å off its own minimum, or still the last one's. One k-point can split bonds that should be equal, by as much as 6% for a soft centre in a narrow gap, and so a splitting of that size doesn't show a real distortion. A guest's move off its site may be false too. Orbitals are Kohn–Sham ones at the supercell's one k-point, which misses the band edges, and count from that functional's own valence-band top with no correction for the cell's charge, so they aren't transition levels. The nearest atoms needn't all be bonded.", "host_band_edges_on_r²SCAN+rVV10's_structure_with_the_mean_potentials_aligned": {"r²SCAN+rVV10": {"valence_band_top_eV": 0.0, "conduction_band_bottom_eV": 0.66}, "HSE06": {"valence_band_top_eV": -0.18, "conduction_band_bottom_eV": 0.66}}, "host_static_permittivity_in_r²SCAN_principal_values": [23.5, 102.9, 102.9], "r²SCAN+rVV10": {"moments_and_shares": "within VASP's atomic spheres", "nearest_atoms_of_the_replaced_atom_Å": {"Te": [3.05, 3.08, 3.11, 3.25, 3.27, 3.28]}, "by_charge": {"+1": {"nearest_atoms_Å": {"Te": [2.75, 2.75, 2.77, 2.81, 2.83, 2.86]}, "guest_off_its_site_Å": 0.25, "largest_move_of_a_host_atom_Å": 0.51, "the_cell's_moment_μB": 3, "moment_on_the_guest_μB": 2.25, "highest_filled_orbital": {"eV": -0.2, "percent_on_the_guest": 9}, "lowest_empty_orbital": {"eV": 0.6, "percent_on_the_guest": 60}}, "0": {"nearest_atoms_Å": {"Te": [2.73, 2.74, 2.77, 2.81, 2.81, 2.84]}, "guest_off_its_site_Å": 0.26, "largest_move_of_a_host_atom_Å": 0.51, "the_cell's_moment_μB": 2, "moment_on_the_guest_μB": 1.6, "highest_filled_orbital": {"eV": 0.39, "percent_on_the_guest": 63}, "lowest_empty_orbital": {"eV": 0.83, "percent_on_the_guest": 54}}}}, "HSE06": {"moments_and_shares": "Hirshfeld's and Voronoi's, in our DFT code", "nearest_atoms_of_the_replaced_atom_Å": {"Te": [3.05, 3.07, 3.09, 3.25, 3.27, 3.27]}, "by_charge": {"+1": {"nearest_atoms_Å": {"Te": [2.74, 2.75, 2.77, 2.79, 2.8, 2.82]}, "guest_off_its_site_Å": 0.28, "largest_move_of_a_host_atom_Å": 0.53, "the_cell's_moment_μB": 3, "moment_on_the_guest_μB": 2.27, "highest_filled_orbital": {"eV": -0.2, "percent_on_the_guest": 4}, "lowest_empty_orbital": {"eV": 1.03, "percent_on_the_guest": 40}}, "0": {"nearest_atoms_Å": {"Te": [2.73, 2.74, 2.77, 2.78, 2.79, 2.81]}, "guest_off_its_site_Å": 0.3, "largest_move_of_a_host_atom_Å": 0.53, "the_cell's_moment_μB": 2, "moment_on_the_guest_μB": 1.6, "highest_filled_orbital": {"eV": 0.27, "percent_on_the_guest": 46}, "lowest_empty_orbital": {"eV": 1.27, "percent_on_the_guest": 28}}}}, "DD-RSH-CAM": {"moments_and_shares": "Hirshfeld's and Voronoi's, in our DFT code", "nearest_atoms_of_the_replaced_atom_Å": {"Te": [3.05, 3.08, 3.11, 3.25, 3.27, 3.28]}, "by_charge": {"+1": {"nearest_atoms_Å": {"Te": [2.75, 2.75, 2.78, 2.8, 2.81, 2.84]}, "guest_off_its_site_Å": 0.28, "largest_move_of_a_host_atom_Å": 0.53, "the_cell's_moment_μB": 3, "moment_on_the_guest_μB": 2.36, "highest_filled_orbital": {"eV": -0.25, "percent_on_the_guest": 3}, "lowest_empty_orbital": {"eV": 0.88, "percent_on_the_guest": 38}}, "0": {"nearest_atoms_Å": {"Te": [2.73, 2.73, 2.77, 2.79, 2.8, 2.82]}, "guest_off_its_site_Å": 0.28, "largest_move_of_a_host_atom_Å": 0.56, "the_cell's_moment_μB": 2, "moment_on_the_guest_μB": 1.67, "highest_filled_orbital": {"eV": 0.21, "percent_on_the_guest": 47}, "lowest_empty_orbital": {"eV": 1.09, "percent_on_the_guest": 27}}}}}, "structure": {"host": {"relaxed_in": "r²SCAN+rVV10", "relaxed_by": "our DFT code", "cell": {"a": 4.395, "c": 31.38}, "sites": [["Bi", "6c", 0, 0, 0.3984], ["Te", "3a", 0, 0, 0], ["Te", "6c", 0, 0, 0.2137]], "starting_structure": "a measured one from the Crystallography Open Database"}, "defect_in_r²SCAN+rVV10": {"supercell_vectors_Å": [[-10.987, 3.806, 0.0], [-2.197, 6.344, -10.46], [-2.197, -8.881, -10.46]], "the_16_nearest_atoms_from_the_guest_by_charge_Å": {"+1": [["Te", -1.9, -1.13, 1.63], ["Te", 1.88, -1.11, 1.67], ["Te", -0.03, 2.17, 1.73], ["Te", 1.97, 1.18, -1.62], ["Te", -1.97, 1.14, -1.68], ["Te", 0.0, -2.31, -1.69], ["Bi", 4.36, 0.03, 0.23], ["Bi", -4.38, 0.03, 0.21], ["Bi", 2.19, 3.79, 0.26], ["Bi", -2.22, 3.78, 0.24], ["Bi", 2.19, -3.82, 0.19], ["Bi", -2.17, -3.85, 0.19], ["Bi", -0.01, 2.57, -3.86], ["Bi", 2.2, -1.27, -3.89], ["Bi", -2.18, -1.25, -3.92], ["Te", 0.0, 5.07, -1.81]], "0": [["Te", 1.88, -1.08, 1.65], ["Te", -1.89, -1.11, 1.65], ["Te", 0.0, 2.17, 1.72], ["Te", 1.99, 1.18, -1.6], ["Te", -1.97, 1.13, -1.66], ["Te", 0.0, -2.29, -1.68], ["Bi", -4.36, 0.02, 0.23], ["Bi", -2.22, 3.76, 0.25], ["Bi", 2.21, -3.78, 0.22], ["Bi", -2.17, -3.81, 0.21], ["Bi", 2.2, 3.79, 0.26], ["Bi", 4.38, 0.02, 0.25], ["Bi", 0.01, 2.57, -3.83], ["Bi", -2.17, -1.23, -3.9], ["Bi", 2.22, -1.25, -3.86], ["Te", -4.38, -2.53, -1.83]]}}}, "notes": {"on all the methods": ["Charges from +4 to −2 were calculated, in a supercell of 50 atoms whose images lie 11.6 Å apart. There, at one mean-value k-point, away from Γ, VASP relaxed 86 defect structures with PBEsol, and then, with r²SCAN+rVV10, the best at each charge that the defect held. A relaxation stops, often at its first step in the second functional, once it is predicted to gain under 4 meV more in the first or 8 meV in the second (16 after its first step), and that gain is counted. One that runs out of steps may have up to 50 meV left. The size correction (after Kumagai and Oba) uses a static permittivity of 23 to 103 by axis. Of the structures in PBEsol, 40 began from random distortions, at charges of +4, +2, +1, 0, −1 and −2. Where PBEsol left other forms near the best there, the lowest few were relaxed in r²SCAN+rVV10 too. That stage found no clearly lower state that is counted.", "Only the nearest neighbours are listed, so longer bonds may be left out.", "Every value leaves out spin–orbit coupling, which in r²SCAN+rVV10 narrows the host's gap by 0.60 eV (88%). It is strong in the 5d shell of Re, so any level or spin that involves that shell is less sure.", "The host was relaxed with its symmetry kept. On a coarser k-mesh that both codes took, VASP's gap with the supercell's PAW files differs from our DFT code's in HSE06 by −0.060 eV (−7.1%), and in DD-RSH-CAM by −0.023 eV (−3.4%). The conduction-band bottom is set by our DFT code's gap, so depths below it from VASP's cells would change by as much against VASP's own.", "DD-RSH-CAM's share of exact exchange comes from the electronic permittivity in r²SCAN, and wasn't made self-consistent. Fitted to the screening in the random-phase approximation on r²SCAN's bands, its inverse range is 1.16 Å⁻¹.", "Spin–orbit coupling closes the host's gap in r²SCAN, or nearly does, and may invert its bands, so that gap's change may understate how far the edges move.", "The search can still miss a lower structure. In 91 settled defects of a random sample, twelve further random starting structures at each charge that they held lowered the least energy at some Fermi level by over 0.1 eV in 11, in r²SCAN's first supercell. The median of those falls was 0.4 eV (17% of the gap), and the largest 1.9 eV. Counting unstable charges too, 27 of 424 states fell by over 0.1 eV. This record's values include no such further random structures.", "To scale any error here, 0.1 eV is 12% of this crystal's gap in HSE06. The tests and other runs of ours that the methods' notes cite mostly used earlier builds of the programs."], "on r²SCAN+rVV10": ["Aligned by the mean electrostatic potential, HSE06's valence-band top lies 0.18 eV below r²SCAN+rVV10's, and its conduction-band bottom level with r²SCAN+rVV10's, whose gap is 0.66 eV with the supercell's settings. Unless it is said below, a deep level stays put while those edges move, so its depth changes by that edge's shift.", "With r²SCAN+rVV10, VASP also relaxed the states that are stable or nearly so in a larger supercell, of 95 atoms whose images lie 15.2 Å apart, and corrected them likewise. That changed their energies by −0.27 eV at +2, −0.38 eV at +1, −0.32 eV at 0, −0.30 eV at −1 and −0.28 eV at −2. In that cell they and the perfect crystal were last relaxed with four k-points in place of one, which by itself changed their energies by up to 0.28 eV, except that a state with a trapped or a widely spread carrier kept one, and takes that change from a state without it. The results include those changes, while the structures are the first cell's. Any other charge takes the change of the nearest one that was repeated. Counting from the valence-band top, the first cell alone gave (+1/0) at 0.65 eV. A still larger cell might move the formation energy by up to as much again, either way.", "No negative state was found to be stable in the gap (though the crossing (0/−1) lies only 0.06 eV inside the conduction band).", "At a charge of +1, with three unpaired electrons and 83% of the atoms' spin on one Re, it has 6 Te at 2.75 to 2.86 Å, where Bi had 6 Te at 3.06 to 3.26 Å. At a charge of 0, with two unpaired electrons and 83% of the atoms' spin on one Re, it has 6 Te at 2.73 to 2.84 Å, where Bi had 6 Te at 3.06 to 3.26 Å, and lies 0.3 Å off the site.", "Where Re has a partly filled d or f shell, its levels are less sure, since r²SCAN misplaces such a shell.", "These numbers aren't settled, and are only for information. With the Fermi level at the valence-band top, the formation energy came out at 2.00 eV at a charge of +4.", "At a charge of +3 and +2, where it isn't stable, the last carriers may be the band's own, which only so small a cell holds near the defect.", "The chemical potentials rest on energies at 0 K in r²SCAN+rVV10, by our DFT code, of the elements, the host and any competing phases, each relaxed within its symmetry and searched for lower magnetic states in small cells. Those phases were picked from lists of known and predicted crystals by earlier calculations and learned potentials' estimates, so one may have been missed. Unmeasured cells that seem to be only the host with a little of the guest weren't counted."], "on HSE06": ["Our DFT code then relaxed the perfect cell and eight of the defect's structures in HSE06, on the same lattice but without dispersion forces. The perfect cell's atoms moved by up to 0.03 Å, which gained 0.03 eV, and the defect's structures were given the same moves beforehand. The valence-band top and the gap of 0.86 eV are HSE06's by our DFT code for the crystal's own cell, whose atoms were relaxed likewise, but on a k-mesh and with its symmetry kept. That widened the gap by 0.02 eV.", "At each structure's end our DFT code searched for a lower electronic state, with the net spin free. The atoms were held in that search, so it can miss a state that is lower only once they have moved. For the states that count it found none more than 0.03 eV lower.", "With r²SCAN+rVV10, VASP also relaxed the states that are stable or nearly so in a larger supercell, of 95 atoms whose images lie 15.2 Å apart, and corrected them likewise. That changed their energies by −0.27 eV at +2, −0.38 eV at +1, −0.32 eV at 0, −0.30 eV at −1 and −0.28 eV at −2. In that cell they and the perfect crystal were last relaxed with four k-points in place of one, which by itself changed their energies by up to 0.28 eV, except that a state with a trapped or a widely spread carrier kept one, and takes that change from a state without it. HSE06 wasn't run in that cell, and its energies at those charges are given the same changes. Any other charge takes the change of the nearest one that was repeated.", "As the Fermi level rises through the gap, the defect's charge goes from +1 to 0. (+1/0) lies 0.69 eV above the valence-band top and 0.17 eV below the conduction-band bottom. No negative state was found to be stable in the gap (though the crossing (0/−1) lies only 0.12 eV inside the conduction band).", "Counting from the valence-band top, the study from r²SCAN+rVV10's energies, in HSE06's gap of 0.84 eV on r²SCAN's structure, has (+1/0) at 0.71 eV.", "At a charge of +1, with three unpaired electrons and 76% of the atoms' spin on one Re, it has 6 Te at 2.74 to 2.82 Å, where Bi had 6 Te at 3.05 to 3.25 Å, and lies 0.3 Å off the site. At a charge of 0, with two unpaired electrons and 80% of the atoms' spin on one Re, it has 6 Te at 2.73 to 2.81 Å, where Bi had 6 Te at 3.05 to 3.25 Å, and lies 0.3 Å off the site.", "The defect's own relaxation in HSE06 gained 0.06 eV at +4, 0.05 eV at +3, 0.04 eV at +2, 0.02 eV at +1, 0.03 eV at 0, 0.03 eV at −1 and 0.02 eV at −2.", "At a charge of 0 the defect can capture a hole from the valence-band top, which frees 0.69 eV. The atoms then move, by 1.9 amu^½ Å in mass-weighted distance, and give 0.08 eV to phonons, so the emission peaks at 0.61 eV. Of that relaxation, 0.05 eV is the correction for the cell's size, mostly for the ions' polarisation beyond it. The motion and its forces are only those within the cell. They relax too little within the cell for the phonons' energy to be told from noise, but by a classical estimate the band is 0.15 eV wide at half its height at 300 K. As it came, that energy is 13 meV, for a Huang–Rhys factor of 6.1, which is only for information. The two states' parabolas cross 1.1 eV up, which is the classical barrier to capture without light. Any error in HSE06's gap passes into these energies. This isn't the light of a transition within Re's own d or f shells, which wasn't calculated. With so little relaxation the barrier can't be told from noise either. This hybrid's light, as it's calculated here, wasn't checked against measurement.", "Where Re has a partly filled d or f shell, its levels are less sure, since its starting structures and spins come from semilocal functionals, and a hybrid too can misplace such a shell."], "on DD-RSH-CAM": ["Our DFT code then relaxed the perfect cell and eight of the defect's structures in DD-RSH-CAM, on the same lattice but without dispersion forces. The perfect cell's atoms hardly moved. The valence-band top and the gap of 0.70 eV are DD-RSH-CAM's by our DFT code for the crystal's own cell, whose atoms were relaxed likewise, but on a k-mesh and with its symmetry kept. That hardly changed the gap. DD-RSH-CAM's share of exact exchange falls from 100% at short range to 4% at long range, which is the inverse of the crystal's electronic permittivity, and is half way between at 0.4 Å.", "At each structure's end our DFT code searched for a lower electronic state, with the net spin free. The atoms were held in that search, so it can miss a state that is lower only once they have moved. At a charge of +4 it found a state 0.08 eV lower, with a net moment of 0.0 μB, which isn't counted, since a carrier is in a band or a wide orbital there, which gains too much by exchange with itself in so small a cell. At a charge of +2 it found a state 0.61 eV lower, with a net moment of 2.0 μB, which isn't counted, since a carrier is in a band or a wide orbital there, which gains too much by exchange with itself in so small a cell.", "With r²SCAN+rVV10, VASP also relaxed the states that are stable or nearly so in a larger supercell, of 95 atoms whose images lie 15.2 Å apart, and corrected them likewise. That changed their energies by −0.27 eV at +2, −0.38 eV at +1, −0.32 eV at 0, −0.30 eV at −1 and −0.28 eV at −2. In that cell they and the perfect crystal were last relaxed with four k-points in place of one, which by itself changed their energies by up to 0.28 eV, except that a state with a trapped or a widely spread carrier kept one, and takes that change from a state without it. DD-RSH-CAM wasn't run in that cell, and its energies at those charges are given the same changes. Any other charge takes the change of the nearest one that was repeated.", "As the Fermi level rises through the gap, the defect's charge goes from +1 to 0. (+1/0) lies 0.61 eV above the valence-band top and 0.09 eV below the conduction-band bottom. No negative state was found to be stable in the gap (though the crossing (0/−1) lies only 0.16 eV inside the conduction band).", "Counting from the valence-band top, the study from r²SCAN+rVV10's energies, in HSE06's gap of 0.8 eV, has (+1/0) at 0.71 eV. That puts (+1/0) 0.14 eV below HSE06's conduction-band bottom.", "At a charge of +1, with three unpaired electrons and 79% of the atoms' spin on one Re, it has 6 Te at 2.75 to 2.84 Å, where Bi had 6 Te at 3.06 to 3.26 Å, and lies 0.3 Å off the site. At a charge of 0, with two unpaired electrons and 82% of the atoms' spin on one Re, it has 6 Te at 2.73 to 2.82 Å, where Bi had 6 Te at 3.06 to 3.26 Å, and lies 0.3 Å off the site.", "In DD-RSH-CAM some of the charge is in a band at a charge of +3, so that state is left out.", "The defect's own relaxation in DD-RSH-CAM gained 0.04 eV at +4, 0.03 eV at +2, 0.02 eV at +1, 0.02 eV at 0, 0.02 eV at −1 and 0.02 eV at −2.", "Where Re has a partly filled d or f shell, its levels are less sure, since its starting structures and spins come from semilocal functionals, and a hybrid too can misplace such a shell."]}, "run_times": ["HSE06 single point, with a search for lower states, in our DFT code, 2 runs (50 atoms): 452 to 533 s each on 8 vCPUs (Intel Xeon).", "HSE06 relaxation, with a search for lower states, in our DFT code, 9 runs (50 atoms): 663 to 3,155 s each on 8 vCPUs (AMD EPYC, Intel Xeon).", "HSE06 band edges of the host in our DFT code, 2 runs (5 atoms): 8 to 10 s each on 16 vCPUs (AMD EPYC).", "HSE06 relaxation of the host's own cell in our DFT code (5 atoms): 56 s on 8 vCPUs (Intel Xeon).", "DD-RSH-CAM single point, with a search for lower states, in our DFT code (50 atoms): 494 s on 8 vCPUs (AMD EPYC).", "DD-RSH-CAM relaxation, with a search for lower states, in our DFT code, 9 runs (50 atoms): 234 to 4,175 s each on 8 vCPUs (AMD EPYC, Intel Xeon).", "DD-RSH-CAM band edges of the host in our DFT code (5 atoms): 10 s on 16 vCPUs (AMD EPYC).", "DD-RSH-CAM relaxation of the host's own cell in our DFT code (5 atoms): 15 s on 8 vCPUs (AMD EPYC).", "HSE06 single point of a reference in our DFT code, 2 runs (2 atoms): 20 to 69 s each on 8 vCPUs (AMD EPYC, Intel Xeon).", "r²SCAN+rVV10 single point, with a search for lower states, in our DFT code, 3 runs (50 atoms): 123 to 628 s each on 8 vCPUs (Intel Xeon).", "r²SCAN+rVV10 single point of a reference in our DFT code, 2 runs (2 atoms): 6 to 13 s each on 8 vCPUs (AMD EPYC, Intel Xeon)."]}